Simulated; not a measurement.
{"formula": "LaMg2Bi3", "space_group": "Pmc2_1", "property": "electric field gradients and quadrupole couplings", "method": {"name": "r²SCAN+rVV10", "program": "dft", "known_error": "In our tests on 74 crystals, 83 quadrupole couplings of various elements lay typically 10% from the measured ones, and within 25% four times in five, though small ones can be far off."}, "notes": ["The gradients are for atoms at rest. Vzz is the tensor's principal value of largest size. A coupling is the size of eQVzz/h, for the isotope's tabulated quadrupole moment Q (Stone, IAEA, INDC(NDS)-0833, 2021, and for Bi arXiv:2503.19488). A site's number counts its element's sites in the structure's order. The gradients are calculated with harder PAW data than usual, which can change the gradients at elements other than Bi by about a tenth.", "Spin–orbit coupling is left out, which can move the gradients at and beside Bi. In our tests it moved some heavy elements' by next to nothing, and Bi's in Bi₂Se₃ by over half."], "caution": "Some of these results are doubtful; see the notes after them.", "values": {"sites": {"La": {"Vzz_1e21_V_per_m2": 5.94, "asymmetry": 0.37, "isotope": "139La", "quadrupole_coupling_size_MHz": 29.6, "highest_NQR_line_MHz": 6.25}, "Mg1": {"Vzz_1e21_V_per_m2": 1.27, "asymmetry": 0.85, "isotope": "25Mg", "quadrupole_coupling_size_MHz": 6.12, "highest_NQR_line_MHz": 1.66}, "Mg2": {"Vzz_1e21_V_per_m2": 0.79, "asymmetry": 0.07, "isotope": "25Mg", "quadrupole_coupling_size_MHz": 3.79, "highest_NQR_line_MHz": 1.14}, "Bi1": {"Vzz_1e21_V_per_m2": -15.3, "asymmetry": 0.47, "Vzz_axis": "along b", "isotope": "209Bi", "quadrupole_coupling_size_MHz": 156, "highest_NQR_line_MHz": 25.5}, "Bi2": {"Vzz_1e21_V_per_m2": 82.7, "asymmetry": 0.03, "Vzz_axis": "towards a neighbouring Bi", "isotope": "209Bi", "quadrupole_coupling_size_MHz": 843, "highest_NQR_line_MHz": 141}, "Bi3": {"Vzz_1e21_V_per_m2": 105, "asymmetry": 0.0, "Vzz_axis": "at 59° to its shortest bond (to Mg)", "isotope": "209Bi", "quadrupole_coupling_size_MHz": 1070, "highest_NQR_line_MHz": 178}}}, "structure": {"cell": {"a": 4.5, "b": 11.899, "c": 6.737}, "sites": [["La", "2a", 0, 0.125, 0], ["Mg", "2a", 0, 0.2474, 0.4764], ["Mg", "2b", 0.5, 0.4682, 0.4452], ["Bi", "2a", 0, 0.3979, 0.149], ["Bi", "2b", 0.5, 0.0788, 0.3771], ["Bi", "2b", 0.5, 0.2684, 0.7442]], "relaxed_in": "r²SCAN+rVV10", "starting_structure": "a calculated one from the Alexandria database"}, "ground_state": {"method": "r²SCAN+rVV10", "program": "dft", "energy_above_hull_meV_per_atom": 99, "magnetic_order": "none"}, "notes_on_the_results": {"notes": ["By Löwdin's projections, Bi1's p orbital along the axis of Vzz holds 1.44 electrons, and the two across it 1.45 each on average; Bi2's p orbital along the axis of Vzz holds 1.03 electrons, and the two across it 1.39 each on average; Bi3's p orbital along the axis of Vzz holds 1.04 electrons, and the two across it 1.48 each on average. These counts move charge from anions to cations, so they compare only between sites with like neighbours, and to about 0.03 electron. In our tests such counts followed large changes of a gradient, but not always those of about 10%.", "At La, Mg1 and Mg2, a coarser mesh of k-points may change the gradient by up to a quarter, or by 0.04 × 10²¹ V/m² where it is small.", "Where the asymmetry is near 1, Vzz's sign and axis say little."]}, "run_times": {"this_property": ["r²SCAN+rVV10 single point with electric field gradients, 2 runs (12 atoms, 800 eV cutoff): 59 s (240 k-points) and 86 s (504 k-points) on 16 vCPUs (AMD EPYC).", "r²SCAN+rVV10 single point (12 atoms, 240 k-points): 31 s on 16 vCPUs (AMD EPYC).", "Together these used 47 vCPU-minutes."]}}